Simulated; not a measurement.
{"material": "amorphous SiO₂/largely crystalline HfO₂ with an oxide layer of 75% Al and 25% Ag", "family": "dipole layers between amorphous silica and largely crystalline hafnia", "design": {"dopant": "Al", "codopant": "Ag", "share": 25}, "added_cations_1e14_per_cm2": {"Ag": 1.81, "Al": 5.44}, "method": "Learned potentials made this structure. NEP89 quenched the two films, and PET-MAD relaxed them, and then, with every mass set to 25 u, melted the middle of the stack at 5000 K, held it at 3200 K for 4.5 ps, cooled it to 1400 K in 9 ps and then to 100 K, and relaxed it. r²SCAN at 500 eV (PAW, Γ point, dipole correction) then relaxed it for up to 12 steps, towards 0.12 eV/Å. Atoms tagged 0 stayed where the potentials put them, and those tagged 2 moved as one body. The undoped stacks' and crystalline oxides' values were calculated beforehand in the DFT code, with the same PAW files. A threshold shift is the vacuum step of a blank, which is the same stack with a layer of HfO₂, less this stack's.", "check_against_measurements": "This method missed its check: for six elements, differences between mean shifts were 0.32 V off, where 0.25 was allowed and predicting no change gives 0.44. That supports a large change's direction, and not its size. The other quantities are unchecked. No measured shift was compared for Ag. Measured with Al alone, in other stacks: +40 mV for each 10¹⁴/cm² (Suarez-Segovia et al., IEEE Electron Device Letters), and +0.12 V for 0.56 nm of its oxide (Zheng et al., IEEE Transactions on Electron Devices, 2022).", "limits": "There is no silicon channel, gate metal or fixed charge, and the layer was put at the interface by hand. The potentials have no explicit long-range electrostatics. PET-MAD's energies favour large dipoles more than r²SCAN's do, so it probably exaggerates differences between layers. The slab's free faces can set its gap. The melt's height is fixed by an assumed volume for each oxide, which the added thickness mostly repeats.", "note": "This is one small glass. Its step scatters from glass to glass by 0.6 to 1.2 V, depending on the layer, so only the mean of many is a prediction. A state's shares are as the DFT code divides it among the atoms, and another division would give other shares.", "zero_of_the_shifts": "The blank only adds HfO₂ to HfO₂, which should shift nothing, yet its vacuum step lies 0.26 ± 0.05 V from that of the stack with no layer, for an unknown cause. So the zero of these shifts is unsure by about that much, and those from the blank were mostly more negative than the measured ones.", "threshold_shift_of_all_cells_V": {"mean": -0.353, "standard_error": 0.078, "cells": 125, "mean_from_the_stack_with_no_layer": -0.095}, "r2SCAN": {"vacuum_step_hafnia_less_silica_eV": -1.703, "slab_gap_eV": 3.171, "highest_filled_state_shares": {"O": 0.43, "Si": 0.02, "Hf": 0.01, "Al": 0.0, "Ag": 0.54}, "lowest_empty_state_shares": {"O": 0.42, "Si": 0.0, "Hf": 0.55, "Al": 0.01, "Ag": 0.02}, "threshold_shift_V": 0.242, "largest_force_left_eV_per_angstrom": 0.107, "dopants": {"Ag": {"effective_coordination_number": 3.28, "oxygen_bond_angstrom": 2.335, "share_of_its_oxygens_on_Si": 0.71, "share_of_its_oxygens_on_Hf": 0.14}, "Al": {"effective_coordination_number": 4.01, "oxygen_bond_angstrom": 1.772, "share_of_its_oxygens_on_Si": 0.47, "share_of_its_oxygens_on_Hf": 0.47}}, "Si_O_Si_bridges": 42, "oxygens_on_one_Si": 12, "O_O_bonds": 0}, "structure_from_the_learned_potentials": {"cell_angstrom": [10.5, 10.5, 29.0], "elements": "O Si O O O O O O O O O O O Si Si Si O O Si Si O O O O Si Si O Si Si O Si O Si O O O O Si O Si Si O O O Si O O O O O Si O O O O O O O Si O Si O Si O O Si Si Si Si O O O Hf O O Hf Hf O O O O O O O O O O O O Hf O O O Hf O Hf O O O O O O Hf O Hf O O Hf Hf Hf O O Hf O O O Hf Hf O O O O Hf O Hf Hf O Hf O Hf O Hf O O Hf Hf O O O Hf O O O Hf O Al O Al O Ag O Al O Al Ag O Al O O O Al O", "tags": "011001110001000011001101111100011001001110000010100101100001111000110011111211222221112122211112112122211122112122221122112121221122211222111212111111111111111111", "positions_angstrom": [[9.02, 7.674, 6.319], [6.795, 8.06, 12.297], [3.279, 7.324, 10.846], [6.569, 7.898, 8.929], [5.704, 0.952, 7.971], [0.372, 8.318, 16.198], [6.993, 6.538, 12.901], [2.472, 1.538, 10.267], [7.184, 9.766, 6.381], [5.627, 4.313, 5.753], [6.888, 3.154, 7.638], [1.56, 3.735, 11.375], [9.786, 10.264, 6.278], [10.114, 6.482, 6.657], [3.222, 9.884, 6.599], [6.782, 3.162, 6.009], [8.892, 4.572, 15.139], [3.468, 5.104, 15.647], [4.653, 4.762, 7.019], [9.652, 3.538, 6.293], [5.738, 5.963, 10.637], [2.462, 7.176, 13.299], [3.261, 10.345, 8.151], [5.788, 2.687, 10.012], [5.965, 5.482, 12.18], [2.017, 7.856, 9.988], [1.98, 9.508, 10.054], [10.359, 4.153, 14.612], [9.175, 4.836, 8.915], [6.327, 1.685, 5.519], [5.993, 0.391, 6.447], [7.116, 10.278, 10.28], [3.841, 7.157, 12.331], [0.166, 2.249, 6.152], [3.303, 5.57, 6.594], [0.032, 5.756, 12.415], [5.41, 5.811, 7.984], [2.508, 6.942, 7.011], [7.201, 9.507, 12.886], [5.572, 2.665, 11.614], [7.648, 8.892, 9.623], [2.224, 7.022, 8.604], [3.272, 8.268, 6.519], [9.987, 6.098, 8.249], [8.67, 9.215, 6.809], [1.891, 0.118, 5.978], [7.846, 7.986, 10.994], [4.352, 3.371, 7.855], [6.191, 1.317, 12.221], [10.084, 5.055, 5.847], [0.534, 0.724, 6.681], [9.724, 4.303, 10.356], [1.067, 7.062, 6.3], [1.924, 1.649, 12.983], [6.365, 3.932, 12.274], [8.748, 9.251, 8.431], [8.274, 3.358, 5.438], [9.363, 3.619, 7.877], [5.638, 2.512, 8.444], [4.006, 2.827, 11.927], [7.395, 0.28, 11.838], [4.469, 5.725, 12.789], [0.078, 4.331, 11.742], [4.597, 10.316, 5.879], [0.81, 0.624, 8.311], [6.348, 6.304, 9.184], [2.459, 2.418, 11.671], [3.196, 3.846, 16.56], [2.168, 0.381, 9.201], [7.698, 5.417, 9.179], [8.833, 0.938, 11.951], [0.679, 7.599, 10.797], [4.24, 1.314, 17.084], [9.376, 0.982, 17.623], [1.816, 9.135, 18.034], [2.036, 0.75, 23.13], [2.245, 0.036, 19.4], [0.137, 6.049, 19.56], [3.785, 7.149, 23.561], [3.785, 9.956, 23.502], [7.284, 9.958, 23.51], [7.287, 1.9, 23.56], [3.786, 4.707, 23.507], [8.719, 8.913, 17.946], [2.9, 7.689, 15.963], [7.34, 6.069, 19.838], [9.026, 4.754, 21.554], [1.205, 10.497, 15.153], [9.035, 7.475, 21.746], [9.035, 0.753, 23.132], [5.534, 10.002, 21.548], [9.002, 6.404, 17.65], [5.094, 6.594, 18.545], [5.725, 10.052, 19.503], [7.254, 3.55, 19.885], [2.036, 6.001, 23.134], [3.644, 9.971, 16.611], [1.869, 3.981, 17.582], [9.025, 10.002, 21.548], [0.363, 3.524, 19.825], [7.284, 4.709, 23.515], [5.535, 4.753, 21.553], [5.537, 0.752, 23.134], [2.08, 1.375, 17.883], [5.678, 4.641, 19.166], [3.809, 8.919, 19.755], [3.786, 1.897, 23.56], [0.286, 3.338, 22.034], [1.946, 4.947, 19.426], [0.229, 7.626, 18.197], [2.033, 4.749, 21.552], [5.932, 8.957, 17.738], [3.788, 8.587, 22.031], [2.037, 2.223, 21.742], [5.536, 7.474, 21.749], [2.033, 9.998, 21.547], [3.786, 7.941, 17.861], [7.178, 7.322, 18.339], [0.284, 9.957, 23.5], [0.287, 7.149, 23.56], [7.324, 0.606, 19.045], [0.068, 8.754, 19.873], [0.286, 8.586, 22.03], [4.221, 0.888, 19.109], [7.286, 3.343, 22.037], [9.176, 10.272, 19.477], [7.287, 7.151, 23.562], [3.786, 3.338, 22.034], [2.25, 6.68, 18.416], [8.951, 4.868, 19.485], [0.288, 1.898, 23.559], [9.034, 6.003, 23.137], [5.538, 2.225, 21.748], [7.236, 8.676, 19.984], [7.721, 0.051, 16.89], [5.537, 6.002, 23.138], [9.036, 2.226, 21.746], [0.285, 4.707, 23.505], [4.494, 3.429, 17.477], [0.31, 2.357, 18.056], [0.367, 0.899, 19.661], [2.036, 7.472, 21.744], [6.112, 1.105, 16.514], [7.285, 8.592, 22.034], [10.115, 3.488, 13.096], [2.013, 9.275, 16.196], [8.697, 10.125, 15.255], [10.226, 9.35, 14.904], [5.12, 8.192, 12.356], [8.881, 1.622, 14.088], [0.924, 5.341, 14.872], [1.65, 1.676, 14.708], [3.774, 4.114, 19.88], [0.674, 7.311, 12.515], [0.046, 10.128, 11.537], [6.846, 5.173, 17.444], [2.396, 6.293, 14.969], [3.06, 2.407, 15.652], [10.426, 8.577, 13.389], [9.303, 3.788, 17.778], [8.416, 4.912, 16.731], [0.384, 2.752, 15.407]]}, "structure_after_r2SCAN": {"cell_angstrom": [10.5, 10.5, 29.0], "elements": "O Si O O O O O O O O O O O Si Si Si O O Si Si O O O O Si Si O Si Si O Si O Si O O O O Si O Si Si O O O Si O O O O O Si O O O O O O O Si O Si O Si O O Si Si Si Si O O O Hf O O Hf Hf O O O O O O O O O O O O Hf O O O Hf O Hf O O O O O O Hf O Hf O O Hf Hf Hf O O Hf O O O Hf Hf O O O O Hf O Hf Hf O Hf O Hf O Hf O O Hf Hf O O O Hf O O O Hf O Al O Al O Ag O Al O Al Ag O Al O O O Al O", "tags": "011001110001000011001101111100011001001110000010100101100001111000110011111211222221112122211112112122211122112122221122112121221122211222111212111111111111111111", "positions_angstrom": [[9.02, 7.674, 6.319], [6.848, 8.092, 12.282], [3.362, 7.407, 10.8], [6.569, 7.898, 8.929], [5.704, 0.952, 7.971], [0.607, 8.18, 16.039], [7.046, 6.574, 12.894], [2.566, 1.542, 10.221], [7.184, 9.766, 6.381], [5.627, 4.313, 5.753], [6.888, 3.154, 7.638], [1.633, 3.744, 11.284], [9.786, 10.264, 6.278], [10.114, 6.482, 6.657], [3.222, 9.884, 6.599], [6.782, 3.162, 6.009], [9.093, 4.468, 15.007], [3.713, 4.99, 15.502], [4.653, 4.762, 7.019], [9.652, 3.538, 6.293], [5.755, 5.98, 10.645], [2.516, 7.147, 13.231], [3.261, 10.345, 8.151], [5.838, 2.706, 10.004], [6.022, 5.508, 12.182], [2.045, 7.858, 9.975], [1.934, 9.508, 10.048], [10.558, 4.017, 14.521], [9.175, 4.836, 8.915], [6.327, 1.685, 5.519], [5.993, 0.391, 6.447], [7.046, 10.261, 10.257], [3.902, 7.19, 12.285], [0.166, 2.249, 6.152], [3.303, 5.57, 6.594], [0.068, 5.691, 12.442], [5.41, 5.811, 7.984], [2.508, 6.942, 7.011], [7.249, 9.546, 12.86], [5.626, 2.704, 11.602], [7.64, 8.899, 9.608], [2.224, 7.022, 8.604], [3.272, 8.268, 6.519], [9.987, 6.098, 8.249], [8.67, 9.215, 6.809], [1.891, 0.118, 5.978], [7.889, 8.007, 10.977], [4.352, 3.371, 7.855], [6.215, 1.344, 12.214], [10.084, 5.055, 5.847], [0.534, 0.724, 6.681], [9.744, 4.298, 10.346], [1.067, 7.062, 6.3], [2.039, 1.622, 12.899], [6.428, 3.962, 12.269], [8.748, 9.251, 8.431], [8.274, 3.358, 5.438], [9.363, 3.619, 7.877], [5.638, 2.512, 8.444], [4.062, 2.898, 11.891], [7.394, 0.302, 11.781], [4.525, 5.765, 12.785], [0.146, 4.298, 11.696], [4.597, 10.316, 5.879], [0.81, 0.624, 8.311], [6.348, 6.304, 9.184], [2.537, 2.435, 11.608], [3.436, 3.733, 16.413], [2.168, 0.381, 9.201], [7.698, 5.417, 9.179], [8.837, 0.954, 11.803], [0.731, 7.491, 10.764], [4.453, 1.187, 16.921], [9.595, 0.862, 17.491], [2.034, 9.002, 17.882], [2.271, 0.629, 22.972], [2.466, -0.089, 19.234], [0.364, 5.927, 19.395], [4.02, 7.028, 23.404], [4.02, 9.835, 23.345], [7.518, 9.837, 23.352], [7.521, 1.778, 23.403], [4.02, 4.585, 23.35], [8.967, 8.789, 17.809], [3.132, 7.546, 15.836], [7.586, 5.952, 19.71], [9.26, 4.632, 21.396], [1.434, 10.385, 15.049], [9.269, 7.353, 21.589], [9.269, 0.631, 22.975], [5.768, 9.88, 21.391], [9.216, 6.286, 17.491], [5.332, 6.464, 18.417], [5.948, 9.926, 19.35], [7.486, 3.426, 19.73], [2.27, 5.88, 22.977], [3.874, 9.831, 16.496], [2.114, 3.865, 17.435], [9.259, 9.88, 21.391], [0.595, 3.404, 19.67], [7.518, 4.588, 23.358], [5.769, 4.632, 21.396], [5.771, 0.63, 22.976], [2.299, 1.238, 17.718], [5.896, 4.507, 19.014], [4.042, 8.801, 19.6], [4.02, 1.776, 23.402], [0.521, 3.216, 21.877], [2.172, 4.818, 19.274], [0.457, 7.502, 18.053], [2.268, 4.627, 21.394], [6.169, 8.826, 17.586], [4.022, 8.465, 21.874], [2.271, 2.101, 21.585], [5.77, 7.353, 21.591], [2.267, 9.876, 21.39], [4.029, 7.813, 17.718], [7.406, 7.189, 18.205], [0.518, 9.835, 23.342], [0.521, 7.028, 23.402], [7.556, 0.474, 18.914], [0.32, 8.64, 19.723], [0.521, 8.465, 21.873], [4.455, 0.766, 18.943], [7.52, 3.221, 21.88], [9.418, 10.155, 19.326], [7.522, 7.029, 23.405], [4.021, 3.216, 21.876], [2.499, 6.553, 18.292], [9.176, 4.744, 19.334], [0.522, 1.776, 23.402], [9.269, 5.882, 22.98], [5.772, 2.103, 21.591], [7.455, 8.552, 19.834], [7.925, -0.077, 16.771], [5.771, 5.881, 22.981], [9.27, 2.104, 21.589], [0.519, 4.586, 23.348], [4.729, 3.312, 17.33], [0.529, 2.231, 17.888], [0.605, 0.781, 19.51], [2.27, 7.35, 21.587], [6.324, 0.973, 16.377], [7.52, 8.47, 21.877], [10.28, 3.362, 13.012], [2.251, 9.135, 16.052], [8.922, 10.054, 15.145], [10.443, 9.275, 14.81], [5.178, 8.223, 12.342], [9.044, 1.511, 13.966], [1.166, 5.161, 14.781], [1.839, 1.572, 14.62], [3.997, 3.973, 19.736], [0.732, 7.244, 12.476], [-0.015, 10.084, 11.398], [7.072, 5.037, 17.321], [2.603, 6.162, 14.845], [3.272, 2.3, 15.509], [10.518, 8.566, 13.268], [9.533, 3.673, 17.626], [8.628, 4.794, 16.595], [0.569, 2.619, 15.341]]}, "run_times": ["melt and quench of 2 cells with the learned potential PET-MAD, 64 runs (162 atoms): 2,179 to 6,500 s each on 4 vCPUs (AMD EPYC, Intel Xeon).", "r²SCAN relaxation, 127 runs (162 atoms): 92 to 948 s each on 16 vCPUs (AMD EPYC, Intel Xeon).", "HSE06 single point, 4 runs (162 atoms): 328 to 1,134 s each on 16 vCPUs (AMD EPYC, Intel Xeon)."]}